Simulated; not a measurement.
{"formula": "Na3MnNp2N6", "space_group": "C2/m", "property": "relaxed structure and formation energy", "method": {"name": "r²SCAN", "program": "dft", "known_error": "On compounds of Pa to Cm in our tests, with or without rVV10, it missed over 50 measured formation enthalpies by 0.07 to 0.08 eV per atom and 147 volumes by 2.2% on average. Its competing phases and elements may have used any of our builds."}, "notes": ["A learned potential took the relaxation's first steps, and DFT finished it. No distortion of lower symmetry was looked for, except any that an order of spins or orbitals brings, so the crystal may be unstable against one.", "The values with spin–orbit coupling rest on a further run, with no atom moved and the spins started along c. All the others leave it out. With Pa to Cm we haven't tested the coupling's effect on the formation energy against measurement, and it can differ much between functionals and between programs.", "In our tests the cohesive energies of 22 transition metals missed by 0.4 eV per atom on average, and a compound carries its elements' errors in proportion.", "In our tests the cohesive energies of Th to Cm missed by up to 1 eV per atom.", "A label such as Na1 counts that element's sites, in the structure's order.", "Our list of phases has no other structure of this formula, so none was compared.", "One of its competing phases is an azide, and r²SCAN makes azides too stable beside N₂. In our tests without dispersion, 11 metal azides all came out below their measured formation enthalpies (Gray and Waddington, 1956, Proc. R. Soc. Lond. A 235, 106), by 0.5 to 1.1 eV for each N₃ group. So an azide can seem stable though the real one would release energy by giving off N₂.", "A partly filled 5f shell has several states in r²SCAN, and a calculation can end in one that is up to 0.1 eV per atom above the lowest, with another gap and another ranking of the magnetic orders.", "The moments on neptunium are the spins alone, without the orbital moment, which opposes the spin and is usually as large or larger. The real moments on neptunium, and their order, may be quite different, or they may vanish.", "Neptunium has no stable isotope, so this crystal is radioactive.", "r²SCAN can choose the wrong magnetic order, or give one to a crystal that really has none."], "structure": {"cell": {"a": 5.514, "b": 10.4, "c": 5.786, "beta": 105.08}, "sites": [["Na", "2a", 0, 0, 0], ["Na", "4g", 0, 0.3434, 0], ["Mn", "2d", 0, 0.5, 0.5], ["Np", "4h", 0, 0.1636, 0.5], ["N", "4i", 0.239, 0, 0.6832], ["N", "8j", 0.2453, 0.1683, 0.3052]], "relaxed_in": "r²SCAN", "before_relaxation": {"source": "a calculated one from the Alexandria database", "space_group": "C2/m", "cell": {"a": 5.563, "b": 10.404, "c": 5.853, "beta": 105.69}, "sites": [["Na", "2a", 0, 0, 0], ["Na", "4g", 0, 0.3424, 0], ["Mn", "2d", 0, 0.5, 0.5], ["Np", "4h", 0, 0.1634, 0.5], ["N", "4i", 0.2343, 0, 0.6804], ["N", "8j", 0.25, 0.1698, 0.3078]]}}, "values": {"formation_energy_eV_per_atom": -0.875, "energy_above_hull_meV_per_atom": 27, "cohesive_energy_eV_per_atom": 4.53, "band_gap_eV": 0.72, "gap_is_direct": true, "least_direct_gap_eV": 0.72, "density_g_per_cm3": 7.07, "volume_Å3_per_atom": 13.35, "magnetic_order": "antiferromagnetic", "kind_of_order_is_decided_in_this_method": true, "net_moment_μB_per_formula_unit": 0.0, "formation_energy_with_spin_orbit_eV_per_atom": -0.913, "band_gap_with_spin_orbit_eV": 0.69, "dimensions_of_bonding": 3, "is_polar": false, "nearest_neighbours_Å": {"Np–N": 1.97, "Mn–N": 2.0, "Na–N": 2.52}, "neighbours": {"Na1": "6 N (2 at 2.52 and 4 at 2.60 Å) [NaN₆ octahedron, angles 78 to 102°]", "Na2": "6 N (2 at 2.53, 2 at 2.59 and 2 at 2.65 Å) [NaN₆ octahedron, angles 77 to 103°]", "Mn": "6 N (2 at 2.00 and 4 at 2.34 Å, the nearest two 180° apart) and 4 Np at 3.24 Å [MnN₆ octahedron, uneven bonds, angles 80 to 100°]", "Np": "6 N (2 at 1.97, 2 at 2.24 and 2 at 2.34 Å, the nearest two 177° apart), 2 Mn at 3.24 Å, 3 Np (2 at 3.29 and 1 at 3.40 Å) and 6 Na (2 at 3.36 and 4 at 3.44 Å) [NpN₆ octahedron, uneven bonds, angles 81 to 99°]", "N1": "1 Mn at 2.00 Å, 2 Np at 2.24 Å and 3 Na (1 at 2.52 and 2 at 2.59 Å)", "N2": "2 Np at 1.97 and 2.34 Å, 1 Mn at 2.34 Å and 3 Na (1 at 2.53, 1 at 2.60 and 1 at 2.65 Å)"}, "shortest_distances_of_other_pairs_Å": {"Na–Na": 3.2, "Na–Mn": 3.32}, "lowest_mixture_of_other_formulas": [{"formula": "NaNpN2", "space_group": "C2/m", "share_of_atoms": 0.667, "formation_energy_eV_per_atom": -1.157, "structure_is_from": "OQMD"}, {"formula": "Na2MnN2", "space_group": "Ibam", "share_of_atoms": 0.167, "formation_energy_eV_per_atom": -0.383, "structure_is_from": "Alexandria"}, {"formula": "MnN", "space_group": "Fm-3m", "share_of_atoms": 0.1, "formation_energy_eV_per_atom": -0.587, "structure_is_from": "the Materials Project"}, {"formula": "NaN3", "space_group": "C2/m", "share_of_atoms": 0.067, "formation_energy_eV_per_atom": -0.13, "structure_is_from": "the Materials Project"}], "energy_above_that_mixture_meV_per_atom": 27}, "notes_on_the_results": {"notes": ["The hull is built from a list of measured and predicted phases of these elements, in the same method. Most of those were relaxed by a learned potential and then loosely by DFT, which in a few left the potential's cell as it was. Where a further search of such a phase's structure and magnetic order ended lower and lowers the hull, that result counts.", "Through its 6 N, each Na shares edges with 6 Na, 2 Mn and 4 Np, and corners with 2 Mn and 4 Np. Through its 6 N, Mn shares edges with 6 Na and 6 Np, and corners with 6 Na. Through its 6 N, Np shares edges with 6 Na, 3 Mn and 3 Np, and corners with 6 Na.", "The formation energy is relative to bcc Na, antiferromagnetic δ-Mn (lower in r²SCAN than its usual form), α-Np and N₂ molecules.", "Its gap is called direct or indirect in the zone of the magnetic cell, which is twice as large as the crystal's primitive cell and folds its bands. r²SCAN puts the filled 5f levels of neptunium too high and the empty ones too low, so the real gap may be much wider than r²SCAN's."]}, "run_times": {"relaxation_and_ground_state": ["The learned potential PET-OMat, first guess at the structure, which DFT may not use (12 atoms): 7 s on 4 vCPUs (Intel Xeon).", "r²SCAN single point, 4 runs (12 atoms, spin-polarised): from 49 s (120 k-points, light settings) to 64 s (144 k-points, light settings) on 4 vCPUs (Intel Xeon), summing to 3.7 min.", "r²SCAN single point, 16 runs (spin-polarised): from 14 s (24 atoms, 60 k-points, light settings) to 77 s (24 atoms, 144 k-points) on 16 vCPUs (Intel Xeon), summing to 7.5 min.", "r²SCAN relaxation, 2 runs (spin-polarised): 84 s (12 atoms, 120 k-points, 9 steps) and 99 s (24 atoms, 60 k-points, 5 steps) on 16 vCPUs (Intel Xeon).", "r²SCAN single point with band energies, 3 runs (24 atoms, spin-polarised): from 44 s (40 k-points, bands at 13 k-points) to 2.1 min (144 k-points, bands at 148 k-points) on 16 vCPUs (Intel Xeon), summing to 4.1 min.", "r²SCAN+SOC single point with band energies (24 atoms, 40 k-points, bands at 13 k-points): 5.0 min on 16 vCPUs (Intel Xeon).", "Together these used 5.5 vCPU-hours."]}}